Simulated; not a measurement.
{"material": "MoSSe on SnS₂", "family": "stacked monolayers of unlike semiconductors", "design": {"first": "SnS2", "second": "MoSSe"}, "what": "The band offsets of one monolayer on another. The barrier for an electron is the second sheet's conduction edge less the first's, and for a hole the first's valence edge less the second's. Where a sheet's two faces are of different elements, the one named last faces the other sheet. A polar sheet's free structure may be given either way up. No sheet's stability was tested. Structures are Cartesian, in Å.", "method": "Each free sheet is relaxed in r²SCAN+rVV10 within its structure type, after a rough relaxation in PBEsol. Its band edges against the vacuum are HSE06's, with r²SCAN's shift by spin–orbit coupling. A slightly strained common cell, relaxed in r²SCAN+rVV10, adds the dipole that joining makes. It stands for a twisted or incommensurate stack, on which the spacing and binding depend. The sheets' mixing of states and screening of each other are left out, as are excitons, and an alloy is one ordered cell. All is in VASP, without spin polarisation.", "check_against_measurements": {"summary": "No barrier for electrons was scored against a measurement in this family. Five between dichalcogenides of Mo, W or Pt were missed by 0.07 eV on average (Baranowski 2017, Li 2021, Catanzaro 2023, Zhao 2024, Zhang 2025). The one that was found for another sheet, from MoS₂ into BN, is converted from two measurements for holes that disagree (Xing 2020, Huberich 2026), and the calculation is 1.3 eV under their mean. The barrier for holes failed its check, mostly through doubtful measurements that it missed by up to 2.8 eV, as from WSe₂ into SnS₂ (Zribi 2019). It was 0.4 to 0.5 eV too small into BN from three dichalcogenides (Ulstrup 2019, Sushko 2020, Magorrian 2022), and 0.4 too large from MoSe₂ into PbI₂ (Xiao 2020). From WS₂ into GaS it is 0.97 eV, against 0.58 for stoichiometric GaS and 0.92 for a sulphur-poor film (Lu 2021). The least change below is a guess from those misses. No binding energy was checked.", "properties": {"barrier for electrons": {"bar": "unchecked", "least_change_taken_as_resolved": "0.6 eV"}}, "failed": {"barrier for holes": "an error in a change of 1.12 eV, against a bar of 0.35 and 1.07 for predicting no change, mostly through three doubtful measurements among nine"}}, "first": {"name": "SnS2", "formula": "SnS2", "structure_type": "octahedra, like CdI₂", "edges_against_the_facing_vacuum_eV": {"r2SCAN": {"valence": -7.094, "conduction": -5.125}, "HSE06": {"valence": -7.396, "conduction": -4.936}, "HSE06_with_spin_orbit_shift": {"valence": -7.391, "conduction": -4.934}}, "edges_in_this_cell's_zone": ["0.28 Å⁻¹ from Γ", "M"], "gap_eV": 2.457, "least_direct_gap_eV": 2.74, "vacuum_rise_from_far_to_facing_side_eV": 0.0, "before_relaxing": {"symbols": ["S", "Sn", "S"], "cell": [[3.4892, 0.0, 0.0], [-1.7446, 3.021736, 0.0], [0.0, 0.0, 16.753491]], "positions": [[-0.0, 2.014491, 7.0], [0.0, 0.0, 8.376745], [1.7446, 1.007245, 9.753491]]}, "relaxed": {"symbols": ["S", "Sn", "S"], "cell": [[3.656027, 0.0, 0.0], [-1.828014, 3.166213, 0.0], [0.0, 0.0, 16.933342]], "positions": [[-0.0, 2.110808, 7.0], [-0.0, 0.0, 8.466671], [1.828014, 1.055404, 9.933342]]}}, "second": {"name": "MoSSe", "formula": "MoSeS", "structure_type": "trigonal prisms, like MoS₂", "edges_against_the_facing_vacuum_eV": {"r2SCAN": {"valence": -5.475, "conduction": -3.816}, "HSE06": {"valence": -5.696, "conduction": -3.662}, "HSE06_with_spin_orbit_shift": {"valence": -5.606, "conduction": -3.668}}, "edges_in_this_cell's_zone": ["K", "K"], "gap_eV": 1.938, "least_direct_gap_eV": 1.938, "vacuum_rise_from_far_to_facing_side_eV": -0.748, "before_relaxing": {"symbols": ["S", "Mo", "Se"], "cell": [[3.1571, 0.0, 0.0], [-1.57855, 2.734129, 0.0], [0.0, 0.0, 17.374148]], "positions": [[-0.0, 1.822753, 7.0], [0.0, 0.0, 8.576602], [-0.0, 1.822753, 10.374148]]}, "relaxed": {"symbols": ["S", "Mo", "Se"], "cell": [[3.239897, 0.0, 0.0], [-1.619949, 2.805833, 0.0], [0.0, 0.0, 17.215508]], "positions": [[-0.0, 1.870555, 7.0], [-0.0, 0.0, 8.522285], [-0.0, 1.870555, 10.215508]]}}, "alignment": "type II, with electrons in SnS₂ and holes in MoSSe, 0.70 eV apart", "barriers_from_first_into_second_eV": {"electron": 1.243, "hole": -1.762}, "stack": {"principal_strains": [[0.0117, 0.0117], [-0.0113, -0.0113]], "spacing_A": 3.492, "rigid_binding_meV_per_A2": 14.86, "rise_of_second_sheet_by_the_dipole_eV": -0.023, "before_relaxing": {"symbols": ["S", "Sn", "S", "S", "Sn", "S", "S", "Sn", "S", "S", "Mo", "Se", "S", "Mo", "Se", "S", "Mo", "Se", "S", "Mo", "Se"], "cell": [[6.406534, 0.0, 0.0], [-3.203266, 5.54822, 0.0], [0.0, 0.0, 23.48785]], "positions": [[2.135511, 3.698813, 7.0], [1e-06, 3.698813, 8.466671], [1.067756, 1.849406, 9.933342], [2.135511, -0.0, 7.0], [0.0, 0.0, 8.466671], [-2.135511, 3.698813, 9.933342], [-1.067756, 1.849406, 7.0], [3.203267, 1.849407, 8.466671], [4.271022, -1e-06, 9.933342], [0.31, 2.019407, 16.48785], [-1.291633, 2.94411, 14.965565], [0.31, 2.019407, 13.272342], [3.513267, 2.019407, 16.48785], [1.911634, 2.94411, 14.965565], [3.513267, 2.019407, 13.272342], [-1.291633, 4.793517, 16.48785], [0.31, 0.17, 14.965565], [-1.291633, 4.793517, 13.272342], [1.911634, 4.793517, 16.48785], [3.513267, 0.17, 14.965565], [1.911634, 4.793517, 13.272342]]}, "relaxed": {"symbols": ["S", "Sn", "S", "S", "Sn", "S", "S", "Sn", "S", "S", "Mo", "Se", "S", "Mo", "Se", "S", "Mo", "Se", "S", "Mo", "Se"], "cell": [[6.406534, 0.0, 0.0], [-3.203266, 5.54822, 0.0], [0.0, 0.0, 23.644711]], "positions": [[2.135172, 3.700184, 7.001057], [-0.000381, 3.699436, 8.452581], [1.073392, 1.848508, 9.907335], [2.134686, -0.001271, 7.0], [0.000216, -0.000308, 8.452586], [4.26925, 3.696115, 9.912014], [5.339636, 1.849302, 7.001363], [3.203189, 1.849217, 8.452856], [1.06391, 5.551843, 9.91076], [0.308999, 2.019255, 16.644711], [-1.293441, 2.945268, 15.109584], [0.3058, 2.020969, 13.406946], [3.512804, 2.018751, 16.643921], [1.911694, 2.943007, 15.109999], [3.512993, 2.018576, 13.397946], [-1.291515, 4.793577, 16.644016], [0.310532, 0.169873, 15.110382], [-1.288624, 4.796858, 13.400484], [1.911529, 4.792787, 16.644321], [3.514597, 0.170086, 15.10866], [1.914968, 4.790759, 13.402988]]}}, "run_times": ["r²SCAN+rVV10 relaxation of a free sheet in VASP, on 9×9 k-points (3 atoms): 256 s on 16 vCPUs (AMD EPYC).", "r²SCAN and HSE06 bands of a free sheet in VASP, on 18×18 k-points, 2 runs (3 atoms): 174 to 279 s each on 16 vCPUs (Intel Xeon).", "r²SCAN bands of a free sheet with spin–orbit coupling in VASP, on 36×36 k-points, 2 runs (3 atoms): 240 to 435 s each on 16 vCPUs (Intel Xeon).", "r²SCAN+rVV10 relaxation of a free sheet in VASP, on 10×10 k-points (3 atoms): 259 s on 16 vCPUs (AMD EPYC).", "r²SCAN+rVV10 search for the stack's spacing in VASP, on 4×4 k-points (21 atoms): 572 s on 16 vCPUs (AMD EPYC).", "r²SCAN+rVV10 relaxation of the stack in VASP, on 4×4 k-points (21 atoms): 620 s on 16 vCPUs (AMD EPYC).", "r²SCAN+rVV10 energy and dipole of the stack in VASP, on 4×4 k-points (21 atoms): 304 s on 16 vCPUs (AMD EPYC).", "r²SCAN+rVV10 energy and dipole of the stack's lower sheet in VASP, on 4×4 k-points (9 atoms): 109 s on 16 vCPUs (AMD EPYC).", "r²SCAN+rVV10 energy and dipole of the stack's upper sheet in VASP, on 4×4 k-points (12 atoms): 242 s on 16 vCPUs (AMD EPYC)."]}